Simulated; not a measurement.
{"formula": "Mg2Ag2Zn", "space_group": "C2/m", "property": "electric field gradients and quadrupole couplings", "method": {"name": "r²SCAN", "program": "dft", "known_error": "In our tests on 74 crystals, 83 quadrupole couplings of various elements lay typically 10% from the measured ones, and within 25% four times in five, though small ones can be far off."}, "notes": ["The gradients are for atoms at rest. Vzz is the tensor's principal value of largest size. A coupling is the size of eQVzz/h, for the isotope's tabulated quadrupole moment Q (Stone, IAEA, INDC(NDS)-0833, 2021). A site's number counts its element's sites in the structure's order."], "caution": "Some of these results are doubtful; see the notes after them.", "structure": {"cell": {"a": 9.881, "b": 4.562, "c": 8.16, "beta": 106.89}, "sites": [["Mg", "4i", 0.0512, 0, 0.3514], ["Mg", "4i", 0.1627, 0, 0.0481], ["Ag", "4i", 0.3501, 0, 0.4332], ["Ag", "4i", 0.464, 0, 0.1503], ["Zn", "4i", 0.2542, 0, 0.7259]], "relaxed_in": "r²SCAN", "starting_structure": "a calculated one from the Alexandria database"}, "values": {"sites": {"Mg1": {"Vzz_1e21_V_per_m2": 0.25, "asymmetry": 0.79, "isotope": "25Mg", "quadrupole_coupling_size_MHz": 1.18, "highest_NQR_line_MHz": 0.324}, "Mg2": {"Vzz_1e21_V_per_m2": 0.23, "asymmetry": 0.4, "isotope": "25Mg", "quadrupole_coupling_size_MHz": 1.1, "highest_NQR_line_MHz": 0.322}, "Ag1": {"Vzz_1e21_V_per_m2": -0.46, "asymmetry": 0.96}, "Ag2": {"Vzz_1e21_V_per_m2": -3.42, "asymmetry": 0.68}, "Zn": {"Vzz_1e21_V_per_m2": 1.79, "asymmetry": 0.17, "Vzz_axis": "towards a neighbouring Ag", "isotope": "67Zn", "quadrupole_coupling_size_MHz": 5.28, "highest_NQR_line_MHz": 1.58}}}, "ground_state": {"method": "r²SCAN", "program": "dft", "energy_above_hull_meV_per_atom": 75, "magnetic_order": "none"}, "notes_on_the_results": {"notes": ["At Mg1, Mg2, Ag1 and Ag2, a coarser mesh of k-points may change the gradient by up to a quarter, or by 0.04 × 10²¹ V/m² where it is small.", "Where the asymmetry is near 1, Vzz's sign and axis say little."]}, "run_times": {"this_property": ["r²SCAN single point with electric field gradients, 2 runs (10 atoms): 19 s (1,152 k-points) and 40 s (2,592 k-points) on 16 vCPUs (AMD EPYC)."]}}